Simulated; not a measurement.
{"formula": "AgCu3O4", "space_group": "P4_2/m", "property": "a calculation that gave no result", "of": {"calculation": "the phonons' Boltzmann equation", "settings": {"functional": "r2SCAN", "temperature": 300, "grain": 100}}, "method": {"name": "the phonons' Boltzmann equation, for the crystal as relaxed in r²SCAN", "program": "dft"}, "notes": ["The remaining notes are on the crystal's structure and ground state.", "r²SCAN binds monovalent Cu in oxides too weakly against divalent Cu and the metal, by about 0.1 eV for each Cu atom in our test against measurement. So it makes Cu₂O unstable against CuO and Cu, though the real one is stable.", "r²SCAN can choose the wrong magnetic order, or give one to a crystal that really has none."], "caution": "The crystal's structure or ground state is in some doubt; see the notes after the results.", "structure": {"cell": {"a": 5.78, "c": 5.369}, "sites": [["Ag", "2e", 0, 0, 0.25], ["Cu", "2c", 0, 0.5, 0], ["Cu", "4j", 0.4323, 0.2687, 0], ["O", "8k", 0.1904, 0.3613, 0.2334]], "relaxed_in": "r²SCAN", "starting_structure": "a calculated one, made by putting other elements into a structure from the Materials Project or the Crystallography Open Database and relaxing it with the learned potential PET-OMat"}, "ground_state": {"method": "r²SCAN", "program": "dft", "energy_above_hull_meV_per_atom": 35, "magnetic_order": "antiferromagnetic"}, "notes_on_the_results": {"notes": ["The conductivity isn't settled, since in 1 of the first 2 pairs of displaced supercells the electrons settled with other magnetic moments than the crystal's at rest.", "The remaining notes are on the crystal's structure and ground state.", "Against the structure on which the magnetic orders were first compared, the lowest one's relaxation shifts atoms by up to 0.09 Å.", "Without a U, the gap in r²SCAN of a compound with moments on an open d shell can be several times too narrow."]}, "run_times": {"this_calculation": ["Drawing of randomly displaced supercells: 4 s on 4 vCPUs (AMD EPYC).", "r²SCAN single point, 4 runs (spin-polarised): from 2.9 min (96 atoms, 18 k-points) to 8.9 min (160 atoms, 12 k-points) on 16 vCPUs (AMD EPYC), summing to 19 min.", "Together these used 5.1 vCPU-hours."]}}